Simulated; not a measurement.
{"formula": "V5W4Mn", "space_group": "P4/mmm", "property": "magnetic ground state among collinear orders", "method": {"name": "r²SCAN", "program": "dft", "known_error": "On metals of V to Ni other than oxides and halides in our tests, it told rightly whether a magnet has a net moment or is an antiferromagnet in 82 of 96, made strong magnets' net moments 14% too large on average, and gave moments to 13 of 22 that have no magnetic order. Its competing phases and elements may have used any of our builds. Put on one zero, their energies agreed within 0.13 meV per atom in nine of ten, but about one magnetic run in fifty ended in another state."}, "notes": ["The moments are spins alone, and a site's is that within a sphere whose radius is about 0.4 of its atom's shortest bond.", "A label such as V1 counts that element's sites, in the structure's order.", "The values with spin–orbit coupling rest on a further run, with no atom moved and the spins started along c. All the others leave it out.", "The polarisation is averaged over about 0.1 eV.", "Moments that are too large can reverse the polarisation's sign, as they do in iron.", "In our tests r²SCAN made most magnetic metals' net moments too large, a few by over half. A weak moment can be several times too large, and even a large one may not be real."], "caution": "Some of these results are doubtful; see the notes after them.", "values": {"magnetic_order": "ferrimagnetic", "kind_of_order_is_decided_in_this_method": true, "net_moment_μB_per_formula_unit": 0.25, "magnetisation_T": 0.02, "site_moments_μB": {"V1": 0.07, "V2": 0.07, "V3": -1.28, "W1": -0.05, "W2": 0.15, "Mn": 2.79}, "spin_polarisation_at_fermi_level_percent": 2, "with_spin_orbit": {"sizes_of_spin_moments_μB": {"V": {"from": 0.09, "to": 1.26}, "W": {"from": 0.05, "to": 0.15}, "Mn": 2.8}, "net_spin_moment_μB_per_formula_unit": 0.4}, "without_it_on_the_same_k_points": {"sizes_of_spin_moments_μB": {"V": {"from": 0.07, "to": 1.27}, "W": {"from": 0.05, "to": 0.15}, "Mn": 2.81}, "net_spin_moment_μB_per_formula_unit": 0.31}, "list_of_orders": [{"order": "the ground state's order (spins opposed in all of the Mn–V3 pairs at 2.62 Å, none of the Mn–Mn pairs at 3.05 Å and none of the V3–V3 pairs at 12.30 Å)", "energy_meV_per_magnetic_atom": 0}, {"order": "spins opposed in all of the Mn–V3 pairs at 2.62 Å, none of the Mn–Mn pairs at 3.05 Å and all of the V3–V3 pairs at 12.30 Å", "energy_meV_per_magnetic_atom": 8.9}, {"order": "spins opposed in half of the Mn–Mn pairs at 3.05 Å (no moment on V and 0.6 μB on Mn)", "energy_meV_per_magnetic_atom": 120}]}, "structure": {"cell": {"a": 3.052, "c": 15.271}, "sites": [["V", "1a", 0, 0, 0], ["V", "2g", 0, 0, 0.202], ["V", "2g", 0, 0, 0.4028], ["W", "2h", 0.5, 0.5, 0.1008], ["W", "2h", 0.5, 0.5, 0.3027], ["Mn", "1d", 0.5, 0.5, 0.5]], "relaxed_in": "r²SCAN", "starting_structure": "a calculated one from the Alexandria database"}, "ground_state": {"method": "r²SCAN", "program": "dft", "energy_above_hull_meV_per_atom": 26}, "notes_on_the_results": {"notes": ["By their coarse meshes of k-points, the list's energies can be several meV off.", "Spins are opposed in all of the Mn–V3 pairs at 2.62 Å and in none of the V3–V3 pairs at 2.97 Å.", "This is the lowest state found from 14 collinear starts. The list's distances and energies, per magnetic atom, are from rougher runs with fewer k-points, on the structure relaxed from parallel spins. Some spins of a parallel start turned over by themselves, so there is no relaxed parallel state to compare with. The list leaves out the state without moments, which lies at +127. The atoms that count as magnetic here are 2/5 of the V and all of the Mn."]}}